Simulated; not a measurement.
{"formula": "Sr2SiO4", "space_group": "Fddd", "property": "lattice thermal conductivity", "of": {"temperature_K": 600}, "method": {"name": "the phonons' Boltzmann equation with three-phonon, four-phonon and isotope scattering, and wave-like tunnelling between branches, on forces from r²SCAN", "program": "The DFT code, phono3py 4.13 and FourPhonon 1.3, with our own scripts for the force constants", "known_error": "In our test of r²SCAN near 300 K on 7 crystals with such strongly damped phonons, it was typically a factor of 1.4 from the measured value, and mostly too low."}, "notes": ["The crystal is taken as perfectly ordered, and any mixing of its elements on one kind of site, as in a solid solution, would usually lower the conductivity, and greatly if their masses differ widely.", "The conductivity is a mean over directions, for the perfect lattice as it is at 0 K, whether or not that survives to this temperature.", "The force constants were fitted to the forces in 100 randomly displaced supercells, with Born charges found by perturbation theory with r²SCAN.", "The strongest bonds set the cubic forces' share, which says little of a loosely held atom.", "The carriers' medians are weighted by the heat that each mode carries, and that of the free path needn't be the product of the other two. These medians follow whichever modes still carry the heat, so more scattering can raise them.", "Branches are counted from the lowest at each wavevector.", "The phonons' mesh has 420 wavevectors, and a listed mode's share of the heat is that of all its equivalent wavevectors together. The modes nearest Γ also stand for the longer waves that the mesh misses, so their shares, and those of the lowest frequencies, depend on the mesh.", "Tunnelling between branches is in the conductivity, and is left out of the shares of the heat and of the medians.", "Wavevectors q are in the reciprocal axes of the conventional cell.", "The remaining notes are on the crystal's structure and ground state.", "The gap in r²SCAN is typically 20 to 30% too narrow, by our tests."], "caution": "Some of these results are doubtful; see the notes after them.", "values": {"conductivity_W_per_m_K": 2.4, "conductivity_by_axis_W_per_m_K": {"a": 2.1, "b": 2.9, "c": 2.2}, "isotopically_pure_conductivity_W_per_m_K": 2.4, "conductivity_in_100_nm_grains_W_per_m_K": 2.1, "conductivity_by_axis_within_one_100_nm_grain_W_per_m_K": {"a": 1.9, "b": 2.3, "c": 2.0}, "frequency_below_which_heat_is_carried_in_100_nm_grains_cm-1": {"50%": 70, "90%": 191}, "percent_of_heat_by_the_lowest_three_branches_in_100_nm_grains": 60, "lattice_thermal_diffusivity_mm2_per_s": 0.96, "isochoric_heat_capacity_MJ_per_m3_K": 2.5, "heat_carriers": {"median_free_path_nm": 8.8, "median_speed_km_per_s": 2.7, "median_lifetime_ps": 2.8, "percent_of_heat_capacity_that_carries_half_the_heat": 1.3}, "frequency_below_which_heat_is_carried_cm-1": {"50%": 62, "90%": 167}, "percent_of_heat_by_frequency_cm-1": {"0 to 50": 38, "50 to 100": 35, "100 to 150": 14, "150 to 200": 4, "200 to 250": 1, "250 to 300": 1, "300 to 350": 0, "350 to 400": 0, "400 to 450": 0, "over 450": 5}, "percent_of_heat_by_branch": {"1": 22, "2": 26, "3": 18, "4": 6, "5": 4, "6": 3, "7 to 42": 21}, "modes_that_carry_the_most_heat": [{"branch": 3, "at": "q = (0, 1/5, 0)", "equivalent_wavevectors": 2, "frequency_cm-1": 37, "speed_km_per_s": 5.5, "lifetime_ps": 19, "percent_of_heat": 4.1}, {"branch": 2, "at": "q = (0, 1/5, 1/3)", "equivalent_wavevectors": 4, "frequency_cm-1": 38, "speed_km_per_s": 4.5, "lifetime_ps": 12, "percent_of_heat": 4.0}, {"branch": 1, "at": "q = (1/7, 1/5, 1/3)", "equivalent_wavevectors": 8, "frequency_cm-1": 37, "speed_km_per_s": 3.5, "lifetime_ps": 8.5, "percent_of_heat": 2.9}, {"branch": 1, "at": "q = (0, 1/5, 0)", "equivalent_wavevectors": 2, "frequency_cm-1": 13, "speed_km_per_s": 2.1, "lifetime_ps": 79, "percent_of_heat": 2.3}, {"branch": 2, "at": "q = (1/7, 1/5, 0)", "equivalent_wavevectors": 4, "frequency_cm-1": 33, "speed_km_per_s": 3.6, "lifetime_ps": 12, "percent_of_heat": 2.2}, {"branch": 1, "at": "q = (1/7, 1/5, 0)", "equivalent_wavevectors": 4, "frequency_cm-1": 24, "speed_km_per_s": 2.7, "lifetime_ps": 21, "percent_of_heat": 2.2}, {"branch": 3, "at": "q = (0, 0, 1/3)", "equivalent_wavevectors": 2, "frequency_cm-1": 61, "speed_km_per_s": 6.9, "lifetime_ps": 4.1, "percent_of_heat": 2.0}, {"branch": 3, "at": "q = (1/7, 1/5, 1/3)", "equivalent_wavevectors": 8, "frequency_cm-1": 70, "speed_km_per_s": 4.9, "lifetime_ps": 2.8, "percent_of_heat": 1.8}], "heat_capacity_weighted_anharmonic_linewidth_percent_of_frequency": 5.1, "cubic_forces_at_classical_thermal_displacements_percent_of_harmonic": 21, "four_phonon_percent_of_heat_carrying_phonons_scattering": 13, "tunnelling_percent_of_conductivity": 18}, "structure": {"origin_choice": 2, "cell": {"a": 6.404, "b": 10.188, "c": 12.957}, "sites": [["Sr", "16f", 0.125, 0.4396, 0.125], ["Si", "8a", 0.125, 0.125, 0.125], ["O", "32h", 0.026, 0.2762, 0.4422]], "relaxed_in": "r²SCAN", "starting_structure": "a calculated one from the Open Quantum Materials Database"}, "ground_state": {"method": "r²SCAN", "program": "dft", "energy_above_hull_meV_per_atom": 53, "magnetic_order": "none"}, "notes_on_the_results": {"notes": ["The conductivity would be 15% higher without four-phonon scattering, and 2% higher in the relaxation-time approximation.", "Our own correction for the longest sound waves, which phono3py's mesh samples poorly, gives 10% of the conductivity.", "The grains' walls are taken to scatter every phonon. The conductivity in grains includes 0.43 W/(m K) of tunnelling, which was calculated again with the walls' scattering added to the modes' widths. The values by axis within one grain include tunnelling.", "Tunnelling isn't calculated again for the mean values without four-phonon scattering and with one isotope of each element, but is held at 0.43 W/(m K).", "By the fitted force constants, the lowest optical mode at Γ is 67 cm⁻¹, with 81% of its kinetic energy on Sr and 16% on O; and the lowest mode of the waves that double the cell, at the zone-boundary point q = (0, 0, 1), is 34 cm⁻¹, with 69% of its kinetic energy on Sr and 22% on O. Under 40 cm⁻¹ the fit can be off by tens of cm⁻¹, and can hide a weak instability. A mode can be low because its atoms are heavy, so these shares needn't show which atom is held most loosely.", "At 600 K its phonons are strongly damped. Heat then also shifts their frequencies, which is left out, and can change the value by a third or more.", "A separate calculation of its harmonic spectrum, by frozen waves, found no imaginary mode at its own wavevectors.", "The remaining notes are on the crystal's structure and ground state.", "The crystal lies 53 meV per atom above another structure of this formula, one from the Materials Project in space group P2_1/c."]}, "run_times": {"this_property": ["Drawing of randomly displaced supercells: 1 s on 4 vCPUs (AMD EPYC).", "r²SCAN single point, 72 runs: from 6 s (70 atoms, 4 k-points) to 15 s (70 atoms, 2×2×2 k-mesh) on 16 vCPUs, summing to 11 min.", "r²SCAN single point, 32 runs: from 11 s (42 atoms, 4 k-points) to 24 s (42 atoms, 2×2×2 k-mesh) on 4 vCPUs (AMD EPYC), summing to 9.2 min.", "r²SCAN DFPT permittivity and Born charges with their ground state (14 atoms, 45 k-points, further k-points of its own for the field's response): 9 s on 16 vCPUs (AMD EPYC).", "phono3py and FourPhonon, phonon Boltzmann transport with three-phonon scattering and randomly sampled four-phonon processes, after a fit of force constants to given forces (14 atoms, 420 three-phonon q-points): 4.1 min on 16 vCPUs (AMD EPYC).", "Together these used 4.7 vCPU-hours."]}}